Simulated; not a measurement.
{"formula": "Cr6RuSi", "space_group": "Pm-3", "property": "electric field gradients and quadrupole couplings", "method": {"name": "r²SCAN", "program": "dft", "known_error": "In our tests on 74 crystals, none a known magnet or with a U, 83 quadrupole couplings lay typically 10% from the measured ones, but small ones can be far off, and in four salts with nearly degenerate d orbitals Fe's Mössbauer splittings were mostly 1.6 to 3 times too large."}, "notes": ["The gradients are for atoms at rest. Vzz is the tensor's principal value of largest size. A coupling is the size of eQVzz/h, for the isotope's tabulated quadrupole moment Q (Stone, IAEA, INDC(NDS)-0833, 2021).", "The gradients are those of the magnetic state, whose order, uneven filling of the orbitals or slight distortion can give a site a gradient or an asymmetry that the structure's symmetry forbids. Where it makes a site's atoms differ, the largest is given. An NQR line leaves out the hyperfine field of that order, which would split it.", "The remaining notes are on the crystal's structure and ground state.", "r²SCAN puts the magnetic metals Cr, Fe and Co too low in energy beside many of their compounds, so one that has been made can seem unstable, most of all where that element is among its competing phases.", "r²SCAN can give a metal moments that are too large, or that the real one lacks, and can choose the wrong order."], "caution": "Some of these results are doubtful; see the notes after them.", "values": {"sites": {"Cr": {"Vzz_1e21_V_per_m2": -2.92, "asymmetry": 0.19, "Vzz_axis": "along ⟨100⟩", "isotope": "53Cr", "quadrupole_coupling_size_MHz": 10.6, "highest_NQR_line_MHz": 5.33}, "Ru": {"Vzz_1e21_V_per_m2": 5.54, "asymmetry": 0.0, "isotope": "101Ru", "quadrupole_coupling_size_MHz": 61.6, "highest_NQR_line_MHz": 18.5}, "Si": {"Vzz_1e21_V_per_m2": 0.6, "asymmetry": 0.0}}}, "structure": {"cell": {"a": 4.648}, "sites": [["Cr", "6f", 0.2579, 0, 0.5], ["Ru", "1a", 0, 0, 0], ["Si", "1b", 0.5, 0.5, 0.5]], "relaxed_in": "r²SCAN", "starting_structure": "a calculated one, made by putting other elements into a structure from the Materials Project or the Crystallography Open Database and relaxing it with the learned potential PET-OMat"}, "ground_state": {"method": "r²SCAN", "program": "dft", "energy_above_hull_meV_per_atom": 209, "magnetic_order": "antiferromagnetic"}, "notes_on_the_results": {"notes": ["By Löwdin's projections, Cr's d orbitals hold 5.15 electrons, and dxy + dx²−y² − (dxz + dyz)/2 − dz² is −0.02, with z along the axis of Vzz. These counts move charge from anions to cations, so they compare only between sites with like neighbours, and to about 0.03 electron. A positive imbalance makes Vzz more positive, but uneven p orbitals, which aren't counted, often outweigh it.", "At Ru and Si, a coarser mesh of k-points may change the gradient by up to a quarter, or by 0.04 × 10²¹ V/m² where it is small.", "The remaining notes are on the crystal's structure and ground state.", "In its magnetic order, a distortion strains the crystal by up to 0.5% and shifts atoms by up to 0.03 Å, which is averaged out in the structure that is given."]}, "run_times": {"this_property": ["r²SCAN single point with electric field gradients, 2 runs (8 atoms, spin-polarised): 1.9 min (2,000 k-points) and 3.6 min (4,000 k-points) on 16 vCPUs (AMD EPYC).", "r²SCAN single point (8 atoms, 864 k-points, spin-polarised): 53 s on 16 vCPUs (AMD EPYC).", "Together these used 1.7 vCPU-hours."]}}